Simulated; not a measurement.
{"formula": "SrSn2S4", "space_group": "Pnma", "property": "spin–orbit splittings at the band edges", "method": {"name": "r²SCAN with spin–orbit coupling", "program": "dft", "known_error": "In our tests on 11 semiconductors with no atom heavier than tellurium, r²SCAN's split-off energies were typically 5% under the measured ones (in Carrier and Wei, arXiv:cond-mat/0403409), while its gaps are usually too narrow, and its spin splittings have had only one test against measurement (Sakano et al., arXiv:1205.3005)."}, "notes": ["The bands, and so the gap, were made self-consistent with spin–orbit coupling, with no atom moved.", "The crystal has an inversion, which with time reversal keeps every level twofold, so no band's spins are split.", "Coordinates of k are in the reciprocal axes of the conventional cell.", "The remaining notes are on the crystal's structure and ground state.", "The gap in r²SCAN+rVV10 is typically 20 to 30% too narrow, by our tests."], "structure": {"cell": {"a": 14.498, "b": 8.43, "c": 6.68}, "sites": [["Sr", "4c", 0.2281, 0.25, 0.4845], ["Sn", "4a", 0, 0, 0], ["Sn", "4c", 0.41, 0.25, 0.9112], ["S", "4c", 0.0621, 0.25, 0.7359], ["S", "4c", 0.4101, 0.25, 0.267], ["S", "8d", 0.1644, 0.5283, 0.2504]], "relaxed_in": "r²SCAN+rVV10", "starting_structure": "a calculated one from the Alexandria database"}, "values": {"r²SCAN_gap_without_the_coupling_eV": 1.56, "r²SCAN_gap_with_the_coupling_eV": 1.55, "valence_top_at": "Γ", "conduction_bottom_at": "near k = (0.08, 0, 0.29)", "valence_spin_splitting_meV": 0, "valence_spin_splitting_coefficient_α_eV_Å": 0, "conduction_spin_splitting_meV": 0, "conduction_spin_splitting_coefficient_α_eV_Å": 0}, "ground_state": {"method": "r²SCAN+rVV10", "program": "dft", "energy_above_hull_meV_per_atom": 83, "magnetic_order": "none"}, "notes_on_the_results": {"notes": ["Without the coupling, neither edge is a threefold level that lies clear of the other bands, so no split-off energy is given."]}, "run_times": {"this_property": ["r²SCAN single point (28 atoms, 12 k-points): 18 s on 4 vCPUs (AMD EPYC).", "r²SCAN single point (28 atoms, 48 k-points): 14 s on 16 vCPUs (AMD EPYC).", "r²SCAN single point with band energies, 3 runs (28 atoms, 12 k-points): from 13 s (bands at 18 k-points) to 29 s (bands at 73 k-points) on 16 vCPUs (AMD EPYC), summing to 62 s.", "r²SCAN+SOC single point with band energies (28 atoms, 12 k-points, with a search for the band edges over many further k-points): 29 s on 16 vCPUs (AMD EPYC).", "Together these used 29 vCPU-minutes."]}}